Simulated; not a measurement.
{"formula": "TlIrCl6", "space_group": "R-3m", "property": "refractive index and optical absorption", "method": {"name": "r²SCAN with spin–orbit coupling, by independent particles, with the shift that would give HSE06's gap without the coupling, and without excitons, local fields or phonons", "program": "dft", "known_error": "In our tests it missed 15 measured gaps of compounds of Tl, Pb or Bi by 0.4 eV on average, mostly too low, and eight refractive indices were 4% too high."}, "notes": ["Each transition is smeared by 0.1 eV, which limits how well an onset is placed.", "In our tests on five halides of Tl or Pb, HSE06's gap with the coupling was 0.4 to 1.0 eV narrower than the measured one."], "caution": "Some of these results are doubtful; see the notes after them.", "values": {"refractive_index_at_long_wavelengths": 2.17, "electronic_permittivity": 4.69, "refractive_index_at_589_nm": 1.79, "refractive_index_at_589_nm_by_polarisation": {"across c": 1.93, "along c": 1.94}, "birefringence_at_long_wavelengths": 0.745, "birefringence_at_589_nm": 0.01, "abbe_number": null, "onset_of_direct_absorption_at_1_per_μm_eV": 1.8, "onset_above_band_gap_eV": 0.05, "onset_of_direct_absorption_at_10_per_μm_eV": 1.89, "direct_absorption_at_589_nm_per_μm": 15, "efficiency_of_an_ideal_solar_cell_0.5_μm_thick_by_direct_absorption_percent": 24.7}, "structure": {"cell": {"a": 11.065, "c": 6.778}, "sites": [["Tl", "3a", 0, 0, 0], ["Ir", "3b", 0, 0, 0.5], ["Cl", "18h", 0.096, 0.904, 0.7113]], "relaxed_in": "r²SCAN+rVV10", "starting_structure": "a calculated one, made by putting other elements into a structure from the Materials Project or the Crystallography Open Database and relaxing it with the learned potential PET-OMat"}, "ground_state": {"method": "r²SCAN+rVV10", "program": "dft", "energy_above_hull_meV_per_atom": 113, "magnetic_order": "none"}, "notes_on_the_results": {"notes": ["Every transition is moved up by 0.93 eV, which without the coupling would make the least direct gap 2.02 eV, as in HSE06. The coupling narrows r²SCAN's least direct gap by 0.22 eV, to 0.86 eV, which the shift makes 1.80 eV. It narrows r²SCAN's band gap by 0.08 eV, and the same change turns the 1.82 eV in HSE06 into 1.75 eV.", "The absorption at 589 nm is rough: near that height above the edge, a sum on this k-mesh without the coupling can give over three times the converged absorption. The absorption that is given below without the coupling is the converged one.", "Some polarisation reaches 1 per μm at 1.80 eV, and at 1.96 eV all of them do, a spread of 0.16 eV. By axis, it is first reached at 1.96 eV across c and 1.80 eV along c.", "Up to 9 eV, the mean ε₂, smoothed by 0.1 eV, has 6 peaks, of which the lowest in energy and the most prominent are 3.4 at 2.0 eV, 5.7 at 2.7 eV, 4.4 at 5.4 eV and 3.6 at 8.0 eV.", "Light of 589 nm lies above the direct gap, so the index there is the real part of a complex one, which we haven't tested and which can change fast with the wavelength. The mean index rises by 0.1503 from 656 to 486 nm, for an Abbe number of 5.2, which doesn't count, since the crystal absorbs at or near those wavelengths.", "Sunlight (AM1.5G) offers 21.2 mA/cm² above the band gap of 1.75 eV, of which a film 500 nm thick on a mirror, with no reflection at its front, absorbs 18.6 by direct transitions. With only the radiative loss of a perfect absorber with that gap, a film's efficiency would be 24.7%. That is as uncertain as the absorption near the edge.", "Without the coupling, by the same functional and shift, absorption would reach 1 per μm at 2.05 eV, which is 0.23 eV above its band gap of 1.82 eV; at 589 nm the absorption would be 1.2 per μm and the index 2.82; a film's efficiency would be 19.0%.", "Local fields would lower the index and the absorption most for light polarised perpendicular to its chains. The shift exceeds the unshifted direct gap with the coupling, so the strength of the absorption near the edge is uncertain.", "The remaining notes are on the crystal's structure and ground state.", "The crystal lies 113 meV per atom above another structure of this formula, one built by analogy with a form of InIrCl₆, in space group C2.", "In our tests on compounds of Rh, Ir, Pd, Pt or Au with oxygen or a halogen, so narrow a gap in r²SCAN+rVV10 was typically 45 to 65% narrower than HSE06's, which may itself be too wide."]}, "run_times": {"this_property": ["r²SCAN single point, 2 runs (8 atoms): 5 s (32 k-points) and 9 s (6×6×6 k-mesh) on 4 vCPUs.", "r²SCAN single point with band energies, 2 runs (8 atoms, 5×5×5 k-mesh): 6 s (bands at 9 k-points) and 10 s (bands at 65 k-points) on 4 vCPUs (AMD EPYC).", "HSE06 single point (8 atoms, 4×4×4 k-mesh): 10 s on 16 vCPUs (AMD EPYC).", "r²SCAN+SOC single point with band energies (8 atoms, 4×4×4 k-mesh, with a search for the band edges over many further k-points): 8 s on 16 vCPUs (AMD EPYC).", "r²SCAN+SOC single point with independent-particle optics (8 atoms, 6×6×6 k-mesh, 18×18×18 k-mesh for the optics, 168 bands): 5.3 min on 16 vCPUs (AMD EPYC).", "r²SCAN single point with independent-particle optics (8 atoms, 6×6×6 k-mesh, 18×18×18 k-mesh for the optics, 84 bands): 40 s on 16 vCPUs (AMD EPYC).", "r²SCAN single point with independent-particle optics (8 atoms, 175 k-points, 84 bands, k·p interpolation between the k-points): 25 s on 4 vCPUs (AMD EPYC).", "Together these used 1.7 vCPU-hours."]}}